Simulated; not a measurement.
{"formula": "IrZn", "space_group": "C2/m", "property": "optical response and colour of a metal", "method": {"name": "r²SCAN", "program": "dft", "known_error": "In our tests on 21 metals, its reflectance near 633 nm missed the measured one by 4 percentage points in the median, but by 19 to 28 in copper, TiN and AuAl₂, and in an earlier test by 38 in VN."}, "notes": ["The spectrum is that of independent particles, without local fields or spin–orbit coupling. The free electrons' damping isn't calculated, but taken as 0.1 eV. The transitions between bands are smeared by 0.1 eV, and their lifetimes, which would smooth peaks and dips, are left out.", "A reflectance is a flat surface's at normal incidence, and the colour is that of its mirror reflection in daylight. They and ε are means over polarisations. The film is free-standing and has that mean ε, and the sunlight is AM1.5G. The sphere is far smaller than the wavelength, and a value for a range is a mean over photon energy.", "The lowest plasmon is taken as the first energy at which ε₁ rises through zero with an ε₂ under 2, or under 5 if that zero is sharp. The strongest peak of energy loss can lie far higher. Over 8 eV ε₁ often grazes zero, so the plasmon can be many eV wide, and another zero could have counted. Its energy hasn't been tested against measurement."], "structure": {"cell": {"a": 9.66, "b": 2.777, "c": 4.511, "beta": 113.46}, "sites": [["Ir", "4i", 0.135, 0, 0.2948], ["Zn", "4i", 0.3864, 0, 0.2119]], "relaxed_in": "r²SCAN", "starting_structure": "a calculated one from the Open Quantum Materials Database"}, "values": {"unscreened_plasma_energy_of_free_electrons_eV": 4.78, "least_unscreened_plasma_energy_over_polarisations_eV": 3.23, "polarisation_of_plasmon_and_onset": "in the direction in which the crystal conducts best", "lowest_plasmon_eV": 14.51, "interband_onset_eV": null, "reflectance_percent": {"450 nm": 59, "550 nm": 56, "633 nm": 56, "650 nm": 56}, "permittivity_at_633_nm": {"ε1": 5.4, "ε2": 27}, "interband_ε2": {"0.5 eV": 34, "0.75 eV": 35, "1 eV": 27, "1.25 eV": 24, "1.5 eV": 25, "2 eV": 26, "3 eV": 21, "5 eV": 6.3}, "colour_CIELAB": {"L*": 80, "a*": 1, "b*": -2, "C*": 2}, "sunlight_absorbed_by_an_opaque_piece_percent": 41, "daylight_through_a_10_nm_film_percent": 16, "width_of_hyperbolic_range_eV": 0.0, "absorption_of_a_small_sphere_in_water_um2_per_um3": {"400 to 700 nm": 10, "700 to 1350 nm": 4.6}, "mean_interband_ε2_from_800_to_2500_nm": 29}, "ground_state": {"method": "r²SCAN", "program": "dft", "energy_above_hull_meV_per_atom": 0, "magnetic_order": "none"}, "notes_on_the_results": {"notes": ["The free electrons' plasma energy is 4.78 eV (5.7 along b, 5.1 at 24° from c and 3.2 at 47° from a). The plasmon is given for light polarised in the direction in which the crystal conducts best. That polarisation's ε₁ first rises through zero at 1.44 eV, but with an ε₂ of 20 that is too damped to count as a plasmon. The lowest zero that is sharp, or has little loss, is the plasmon at 14.51 eV.", "Up to 8 eV, the mean ε₂ of the transitions between bands has local peaks of 39 at 0.6 eV and 9.4 at 6.0 eV. For light polarised in the direction in which the crystal conducts best, the ε₂ of the transitions between bands is already over 1 at 0.3 eV, the lowest energy that is looked at, so no onset is given. A clear window, in which it stays under 1 just above the plasmon, is looked for only where the plasmon lies under 5 eV.", "At 633 nm, by axis, ε is −4.0 + 33i at 27° from c, 4.3 + 21i along b and 16 + 28i at 50° from a. Depending on the polarisation, the reflectance runs from 52 to 63%, a contrast of 12 points by the unrounded values.", "Between 0.5 and 5 eV, a small sphere of it in water absorbs with its most prominent peak at 4.56 eV, where its cross-section for each volume is 63 μm² per μm³ and ε is −2.0 + 6.6i for the polarisation that absorbs most. The sphere's plasmon needs ε₁ near −3.5 and a small ε₂.", "From 0.40 eV to 1.44 eV, ε₁ is negative for one polarisation and positive for another, and that is the widest of several such stretches. But to count as hyperbolic it has to be larger in size than ε₂ in both, and no such range is 0.05 eV wide. Within that stretch it comes nearest at 1.02 eV, where ε is −14 + 25i along b and 14 + 27i along c."]}, "run_times": {"this_property": ["r²SCAN single point with independent-particle optics (4 atoms, 1,152 k-points, 58 bands, k·p interpolation between the k-points): 66 s on 4 vCPUs (AMD EPYC)."]}}